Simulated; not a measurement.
{"series": "Core levels after adsorption of SiH3(NiPr2) on hydroxylated SiO₂", "what_changes": "its form and face", "about": "These values are gathered from the members' own records, and the series may have further members that aren't given here. A pair of members is compared in the methods that have both. The methods disagree on it if two put it in opposite orders, each by more than any stated margin, and it's otherwise too close to tell if one is within that margin. Signs are counted likewise. A percentage is null where the mean size is within the margin. Agreement between methods doesn't show that they're right.", "quantities": [{"quantity": "Si 2p3/2 binding energy from the clean face's vacuum level, in eV", "methods_and_checks": ["Plane-wave PAW DFT in VASP 6.6.1, as the difference of total energies with and without a core hole, corrected on a surface for the hole's periodic images. Each functional takes the same structure, which r²SCAN+rVV10 in our DFT code relaxed, mostly from a learned potential's proposal. Each element's binding energies are tied to one measured line, so the functionals' agreement on their size shows little, and it's their changes between members that test them. The runs have a frozen core, and on our test molecules r²SCAN's 2p shifts of Al, Si, P and S were on average 6 to 7% larger than all-electron PySCF's, by up to 0.6 eV, and some metals' were off by as large a share or more. A small shift whose initial- and final-state parts nearly cancel can be off by a larger one. A member with unlike atoms of an element gives the sort that its note names. Unless the quantity names an element, that atom can be of another element from one member to the next, as the one that binds comes first. Outside metals each face has its own zero, its vacuum level, so a change of binding energy between faces includes that of their potentials, and spectra wouldn't show it as it stands. Members can differ in their site and coverage, and their own records have the known errors."], "members": [{"member": "α-cristobalite SiO₂(101) with 4.9 single silanols per nm²", "note": "2p3/2 of Si in SiH3(NiPr2) (which has no bond to the surface), bonded to 3 H and N; its sort is unchecked against measurements", "r²SCAN": 106.74, "HSE06": 106.77, "PBEsol": 106.69}, {"member": "amorphous SiO₂ with 4.1 OH per nm²", "note": "2p3/2 of Si in SiH3(NiPr2) (which has no bond to the surface), bonded to 3 H and N; its sort is unchecked against measurements", "r²SCAN": 106.52, "HSE06": 106.55, "PBEsol": 106.45}], "agreement": {"margin": 0.1, "all methods": {"on_each_member's_sign": {"agree": 2, "disagree": 0}, "on_each_pair's_order": {"agree": 1, "disagree": 0}}, "HSE06 against r²SCAN": {"on_each_member's_sign": {"agree": 2, "disagree": 0}, "on_each_pair's_order": {"agree": 1, "disagree": 0}, "mean_difference": 0.03, "mean_absolute_difference_as_percent_of_the_mean_size": 0.0, "mean_absolute_difference_in_changes_between_members_as_percent_of_their_mean_size": 0.0}, "PBEsol against r²SCAN": {"on_each_member's_sign": {"agree": 2, "disagree": 0}, "on_each_pair's_order": {"agree": 1, "disagree": 0}, "mean_difference": -0.06, "mean_absolute_difference_as_percent_of_the_mean_size": 0.1, "mean_absolute_difference_in_changes_between_members_as_percent_of_their_mean_size": 9.1}}}, {"quantity": "shift from free SiH3(NiPr2)'s Si bonded to 3 H and N, in eV", "methods_and_checks": ["Plane-wave PAW DFT in VASP 6.6.1, as the difference of total energies with and without a core hole, corrected on a surface for the hole's periodic images. Each functional takes the same structure, which r²SCAN+rVV10 in our DFT code relaxed, mostly from a learned potential's proposal. Each element's binding energies are tied to one measured line, so the functionals' agreement on their size shows little, and it's their changes between members that test them. The runs have a frozen core, and on our test molecules r²SCAN's 2p shifts of Al, Si, P and S were on average 6 to 7% larger than all-electron PySCF's, by up to 0.6 eV, and some metals' were off by as large a share or more. A small shift whose initial- and final-state parts nearly cancel can be off by a larger one. A member with unlike atoms of an element gives the sort that its note names. Unless the quantity names an element, that atom can be of another element from one member to the next, as the one that binds comes first. Outside metals each face has its own zero, its vacuum level, so a change of binding energy between faces includes that of their potentials, and spectra wouldn't show it as it stands. Members can differ in their site and coverage, and their own records have the known errors."], "members": [{"member": "α-cristobalite SiO₂(101) with 4.9 single silanols per nm²", "note": "2p3/2 of Si in SiH3(NiPr2) (which has no bond to the surface), bonded to 3 H and N; counted from free SiH3(NiPr2)'s Si bonded to 3 H and N; its sort is unchecked against measurements", "r²SCAN": 0.33, "HSE06": 0.33, "PBEsol": 0.3}, {"member": "amorphous SiO₂ with 4.1 OH per nm²", "note": "2p3/2 of Si in SiH3(NiPr2) (which has no bond to the surface), bonded to 3 H and N; counted from free SiH3(NiPr2)'s Si bonded to 3 H and N; its sort is unchecked against measurements", "r²SCAN": 0.11, "HSE06": 0.11, "PBEsol": 0.07}], "agreement": {"margin": 0.1, "all methods": {"on_each_member's_sign": {"agree": 1, "disagree": 0, "too_close_to_tell": 1}, "on_each_pair's_order": {"agree": 1, "disagree": 0}}, "HSE06 against r²SCAN": {"on_each_member's_sign": {"agree": 2, "disagree": 0}, "on_each_pair's_order": {"agree": 1, "disagree": 0}, "mean_difference": 0.0, "mean_absolute_difference_as_percent_of_the_mean_size": 0.0, "mean_absolute_difference_in_changes_between_members_as_percent_of_their_mean_size": 0.0}, "PBEsol against r²SCAN": {"on_each_member's_sign": {"agree": 1, "disagree": 0, "too_close_to_tell": 1}, "on_each_pair's_order": {"agree": 1, "disagree": 0}, "mean_difference": -0.035, "mean_absolute_difference_as_percent_of_the_mean_size": 15.9, "mean_absolute_difference_in_changes_between_members_as_percent_of_their_mean_size": 4.5}}}, {"quantity": "N 1s binding energy from the clean face's vacuum level, in eV", "methods_and_checks": ["Plane-wave PAW DFT in VASP 6.6.1, as the difference of total energies with and without a core hole, corrected on a surface for the hole's periodic images. Each functional takes the same structure, which r²SCAN+rVV10 in our DFT code relaxed, mostly from a learned potential's proposal. Each element's binding energies are tied to one measured line, so the functionals' agreement on their size shows little, and it's their changes between members that test them. The runs have a frozen core, and on our test molecules r²SCAN's 2p shifts of Al, Si, P and S were on average 6 to 7% larger than all-electron PySCF's, by up to 0.6 eV, and some metals' were off by as large a share or more. A small shift whose initial- and final-state parts nearly cancel can be off by a larger one. A member with unlike atoms of an element gives the sort that its note names. Unless the quantity names an element, that atom can be of another element from one member to the next, as the one that binds comes first. Outside metals each face has its own zero, its vacuum level, so a change of binding energy between faces includes that of their potentials, and spectra wouldn't show it as it stands. Members can differ in their site and coverage, and their own records have the known errors."], "members": [{"member": "α-cristobalite SiO₂(101) with 4.9 single silanols per nm²", "note": "1s of N in SiH3(NiPr2) (which has no bond to the surface), bonded to 2 C and Si; its sort is unchecked against measurements", "r²SCAN": 404.11, "HSE06": 404.16, "PBEsol": 404.27}, {"member": "amorphous SiO₂ with 4.1 OH per nm²", "note": "1s of N in SiH3(NiPr2) (which has no bond to the surface), bonded to 2 C and Si; its sort is unchecked against measurements", "r²SCAN": 403.99, "HSE06": 404.05, "PBEsol": 404.13}], "agreement": {"margin": 0.1, "all methods": {"on_each_member's_sign": {"agree": 2, "disagree": 0}, "on_each_pair's_order": {"agree": 1, "disagree": 0}}, "HSE06 against r²SCAN": {"on_each_member's_sign": {"agree": 2, "disagree": 0}, "on_each_pair's_order": {"agree": 1, "disagree": 0}, "mean_difference": 0.055, "mean_absolute_difference_as_percent_of_the_mean_size": 0.0, "mean_absolute_difference_in_changes_between_members_as_percent_of_their_mean_size": 8.3}, "PBEsol against r²SCAN": {"on_each_member's_sign": {"agree": 2, "disagree": 0}, "on_each_pair's_order": {"agree": 1, "disagree": 0}, "mean_difference": 0.15, "mean_absolute_difference_as_percent_of_the_mean_size": 0.0, "mean_absolute_difference_in_changes_between_members_as_percent_of_their_mean_size": 16.7}}}, {"quantity": "shift from free SiH3(NiPr2)'s N bonded to 2 C and Si, in eV", "methods_and_checks": ["Plane-wave PAW DFT in VASP 6.6.1, as the difference of total energies with and without a core hole, corrected on a surface for the hole's periodic images. Each functional takes the same structure, which r²SCAN+rVV10 in our DFT code relaxed, mostly from a learned potential's proposal. Each element's binding energies are tied to one measured line, so the functionals' agreement on their size shows little, and it's their changes between members that test them. The runs have a frozen core, and on our test molecules r²SCAN's 2p shifts of Al, Si, P and S were on average 6 to 7% larger than all-electron PySCF's, by up to 0.6 eV, and some metals' were off by as large a share or more. A small shift whose initial- and final-state parts nearly cancel can be off by a larger one. A member with unlike atoms of an element gives the sort that its note names. Unless the quantity names an element, that atom can be of another element from one member to the next, as the one that binds comes first. Outside metals each face has its own zero, its vacuum level, so a change of binding energy between faces includes that of their potentials, and spectra wouldn't show it as it stands. Members can differ in their site and coverage, and their own records have the known errors."], "members": [{"member": "α-cristobalite SiO₂(101) with 4.9 single silanols per nm²", "note": "1s of N in SiH3(NiPr2) (which has no bond to the surface), bonded to 2 C and Si; counted from free SiH3(NiPr2)'s N bonded to 2 C and Si; its sort is unchecked against measurements", "r²SCAN": 0.48, "HSE06": 0.49, "PBEsol": 0.47}, {"member": "amorphous SiO₂ with 4.1 OH per nm²", "note": "1s of N in SiH3(NiPr2) (which has no bond to the surface), bonded to 2 C and Si; counted from free SiH3(NiPr2)'s N bonded to 2 C and Si; its sort is unchecked against measurements", "r²SCAN": 0.36, "HSE06": 0.39, "PBEsol": 0.33}], "agreement": {"margin": 0.1, "all methods": {"on_each_member's_sign": {"agree": 2, "disagree": 0}, "on_each_pair's_order": {"agree": 0, "disagree": 0, "too_close_to_tell": 1}}, "HSE06 against r²SCAN": {"on_each_member's_sign": {"agree": 2, "disagree": 0}, "on_each_pair's_order": {"agree": 0, "disagree": 0, "too_close_to_tell": 1}, "mean_difference": 0.02, "mean_absolute_difference_as_percent_of_the_mean_size": 4.8, "mean_absolute_difference_in_changes_between_members_as_percent_of_their_mean_size": 16.7}, "PBEsol against r²SCAN": {"on_each_member's_sign": {"agree": 2, "disagree": 0}, "on_each_pair's_order": {"agree": 1, "disagree": 0}, "mean_difference": -0.02, "mean_absolute_difference_as_percent_of_the_mean_size": 4.8, "mean_absolute_difference_in_changes_between_members_as_percent_of_their_mean_size": 16.7}}}, {"quantity": "C 1s binding energy from the clean face's vacuum level, in eV", "methods_and_checks": ["Plane-wave PAW DFT in VASP 6.6.1, as the difference of total energies with and without a core hole, corrected on a surface for the hole's periodic images. Each functional takes the same structure, which r²SCAN+rVV10 in our DFT code relaxed, mostly from a learned potential's proposal. Each element's binding energies are tied to one measured line, so the functionals' agreement on their size shows little, and it's their changes between members that test them. The runs have a frozen core, and on our test molecules r²SCAN's 2p shifts of Al, Si, P and S were on average 6 to 7% larger than all-electron PySCF's, by up to 0.6 eV, and some metals' were off by as large a share or more. A small shift whose initial- and final-state parts nearly cancel can be off by a larger one. A member with unlike atoms of an element gives the sort that its note names. Unless the quantity names an element, that atom can be of another element from one member to the next, as the one that binds comes first. Outside metals each face has its own zero, its vacuum level, so a change of binding energy between faces includes that of their potentials, and spectra wouldn't show it as it stands. Members can differ in their site and coverage, and their own records have the known errors."], "members": [{"member": "α-cristobalite SiO₂(101) with 4.9 single silanols per nm²", "note": "1s of C in SiH3(NiPr2) (which has no bond to the surface), bonded to H, N and 2 C; its sort is unchecked against measurements", "r²SCAN": 291.44, "HSE06": 291.49, "PBEsol": 291.47}, {"member": "amorphous SiO₂ with 4.1 OH per nm²", "note": "1s of C in SiH3(NiPr2) (which has no bond to the surface), bonded to H, N and 2 C; its sort is unchecked against measurements", "r²SCAN": 290.99, "HSE06": 291.04, "PBEsol": 291.01}], "agreement": {"margin": 0.1, "all methods": {"on_each_member's_sign": {"agree": 2, "disagree": 0}, "on_each_pair's_order": {"agree": 1, "disagree": 0}}, "HSE06 against r²SCAN": {"on_each_member's_sign": {"agree": 2, "disagree": 0}, "on_each_pair's_order": {"agree": 1, "disagree": 0}, "mean_difference": 0.05, "mean_absolute_difference_as_percent_of_the_mean_size": 0.0, "mean_absolute_difference_in_changes_between_members_as_percent_of_their_mean_size": 0.0}, "PBEsol against r²SCAN": {"on_each_member's_sign": {"agree": 2, "disagree": 0}, "on_each_pair's_order": {"agree": 1, "disagree": 0}, "mean_difference": 0.025, "mean_absolute_difference_as_percent_of_the_mean_size": 0.0, "mean_absolute_difference_in_changes_between_members_as_percent_of_their_mean_size": 2.2}}}, {"quantity": "shift from free SiH3(NiPr2)'s C bonded to H, N and 2 C, in eV", "methods_and_checks": ["Plane-wave PAW DFT in VASP 6.6.1, as the difference of total energies with and without a core hole, corrected on a surface for the hole's periodic images. Each functional takes the same structure, which r²SCAN+rVV10 in our DFT code relaxed, mostly from a learned potential's proposal. Each element's binding energies are tied to one measured line, so the functionals' agreement on their size shows little, and it's their changes between members that test them. The runs have a frozen core, and on our test molecules r²SCAN's 2p shifts of Al, Si, P and S were on average 6 to 7% larger than all-electron PySCF's, by up to 0.6 eV, and some metals' were off by as large a share or more. A small shift whose initial- and final-state parts nearly cancel can be off by a larger one. A member with unlike atoms of an element gives the sort that its note names. Unless the quantity names an element, that atom can be of another element from one member to the next, as the one that binds comes first. Outside metals each face has its own zero, its vacuum level, so a change of binding energy between faces includes that of their potentials, and spectra wouldn't show it as it stands. Members can differ in their site and coverage, and their own records have the known errors."], "members": [{"member": "α-cristobalite SiO₂(101) with 4.9 single silanols per nm²", "note": "1s of C in SiH3(NiPr2) (which has no bond to the surface), bonded to H, N and 2 C; counted from free SiH3(NiPr2)'s C bonded to H, N and 2 C; its sort is unchecked against measurements", "r²SCAN": 0.08, "HSE06": 0.09, "PBEsol": 0.04}, {"member": "amorphous SiO₂ with 4.1 OH per nm²", "note": "1s of C in SiH3(NiPr2) (which has no bond to the surface), bonded to H, N and 2 C; counted from free SiH3(NiPr2)'s C bonded to H, N and 2 C; its sort is unchecked against measurements", "r²SCAN": -0.37, "HSE06": -0.36, "PBEsol": -0.42}], "agreement": {"margin": 0.1, "all methods": {"on_each_member's_sign": {"agree": 1, "disagree": 0, "too_close_to_tell": 1}, "on_each_pair's_order": {"agree": 1, "disagree": 0}}, "HSE06 against r²SCAN": {"on_each_member's_sign": {"agree": 1, "disagree": 0, "too_close_to_tell": 1}, "on_each_pair's_order": {"agree": 1, "disagree": 0}, "mean_difference": 0.01, "mean_absolute_difference_as_percent_of_the_mean_size": 4.4, "mean_absolute_difference_in_changes_between_members_as_percent_of_their_mean_size": 0.0}, "PBEsol against r²SCAN": {"on_each_member's_sign": {"agree": 1, "disagree": 0, "too_close_to_tell": 1}, "on_each_pair's_order": {"agree": 1, "disagree": 0}, "mean_difference": -0.045, "mean_absolute_difference_as_percent_of_the_mean_size": 20.0, "mean_absolute_difference_in_changes_between_members_as_percent_of_their_mean_size": 2.2}}}, {"quantity": "shift from free SiH3(NiPr2)'s C bonded to 3 H and C, in eV", "methods_and_checks": ["Plane-wave PAW DFT in VASP 6.6.1, as the difference of total energies with and without a core hole, corrected on a surface for the hole's periodic images. Each functional takes the same structure, which r²SCAN+rVV10 in our DFT code relaxed, mostly from a learned potential's proposal. Each element's binding energies are tied to one measured line, so the functionals' agreement on their size shows little, and it's their changes between members that test them. The runs have a frozen core, and on our test molecules r²SCAN's 2p shifts of Al, Si, P and S were on average 6 to 7% larger than all-electron PySCF's, by up to 0.6 eV, and some metals' were off by as large a share or more. A small shift whose initial- and final-state parts nearly cancel can be off by a larger one. A member with unlike atoms of an element gives the sort that its note names. Unless the quantity names an element, that atom can be of another element from one member to the next, as the one that binds comes first. Outside metals each face has its own zero, its vacuum level, so a change of binding energy between faces includes that of their potentials, and spectra wouldn't show it as it stands. Members can differ in their site and coverage, and their own records have the known errors."], "members": [{"member": "α-cristobalite SiO₂(101) with 4.9 single silanols per nm²", "note": "1s of C in SiH3(NiPr2) (which has no bond to the surface), bonded to 3 H and C; counted from free SiH3(NiPr2)'s C bonded to 3 H and C (the one at 290.21 eV in r²SCAN, 1.53 Å from its heavy neighbour); its sort is unchecked against measurements. Of its like atoms that share a line, only the one with the hole gives the shift. They differ in the gas, so a step to another member can include a change of atom.", "r²SCAN": 0.07, "HSE06": 0.07, "PBEsol": 0.02}, {"member": "amorphous SiO₂ with 4.1 OH per nm²", "note": "1s of C in SiH3(NiPr2) (which has no bond to the surface), bonded to 3 H and C; counted from free SiH3(NiPr2)'s C bonded to 3 H and C; its sort is unchecked against measurements", "r²SCAN": -0.46, "HSE06": -0.46, "PBEsol": -0.53}], "agreement": {"margin": 0.1, "all methods": {"on_each_member's_sign": {"agree": 1, "disagree": 0, "too_close_to_tell": 1}, "on_each_pair's_order": {"agree": 1, "disagree": 0}}, "HSE06 against r²SCAN": {"on_each_member's_sign": {"agree": 1, "disagree": 0, "too_close_to_tell": 1}, "on_each_pair's_order": {"agree": 1, "disagree": 0}, "mean_difference": 0.0, "mean_absolute_difference_as_percent_of_the_mean_size": 0.0, "mean_absolute_difference_in_changes_between_members_as_percent_of_their_mean_size": 0.0}, "PBEsol against r²SCAN": {"on_each_member's_sign": {"agree": 1, "disagree": 0, "too_close_to_tell": 1}, "on_each_pair's_order": {"agree": 1, "disagree": 0}, "mean_difference": -0.06, "mean_absolute_difference_as_percent_of_the_mean_size": 22.6, "mean_absolute_difference_in_changes_between_members_as_percent_of_their_mean_size": 3.8}}}]}